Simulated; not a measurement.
{"formula": "UBi2", "space_group": "P4/nmm", "property": "relaxed structure and formation energy", "method": {"name": "r²SCAN+rVV10", "program": "dft", "known_error": "On compounds of Pa to Cm in our tests, with or without rVV10, it missed over 50 measured formation enthalpies by 0.07 to 0.08 eV per atom and 147 volumes by 2.2% on average."}, "notes": ["A learned potential took the relaxation's first steps, and DFT finished it. No distortion of lower symmetry was looked for, except any that an order of spins or orbitals brings, so the crystal may be unstable against one.", "The values with spin–orbit coupling rest on a further run, with no atom moved and the spins started along c. All the others leave it out. With Pa to Cm we haven't tested the coupling's effect on the formation energy, which can differ much between functionals.", "The hull is built from a list of measured and predicted phases of these elements, in the same method. Most of those were relaxed by a learned potential and then loosely by DFT, which in a few left the potential's cell as it was.", "In our tests the cohesive energies of Th to Cm missed by up to 1 eV per atom.", "Without spin–orbit coupling, which lowers free atoms of Tl, Pb, Bi and Po, the cohesive energy is too high.", "The states at the Fermi level are averaged over about 0.1 eV.", "A label such as Bi1 counts that element's sites, in the structure's order.", "The formation energy is relative to α-U and rhombohedral Bi.", "Our list of phases has no other structure of this formula, so none was compared.", "A partly filled 5f shell has several states in r²SCAN, and a calculation can end in one that is up to 0.1 eV per atom above the lowest, with another gap and another ranking of the magnetic orders. In our tests, r²SCAN's volumes for metals with moments on uranium ran from 4% too small to 7% too large.", "The moments on uranium are the spins alone, without the orbital moment, which opposes the spin and is usually as large or larger. The real moments on uranium, and their order, may be quite different, and in many such metals they vanish.", "Uranium has no stable isotope, so this crystal is radioactive.", "DFT can miss strong correlation in the 5f bands of uranium, so the real states at the Fermi level may be quite different.", "r²SCAN+rVV10 can give a metal moments that are too large, or that the real one lacks, and can choose the wrong order."], "caution": "Some of these results are doubtful; see the notes after them.", "structure": {"origin_choice": 2, "cell": {"a": 4.475, "c": 9.093}, "sites": [["U", "2c", 0.25, 0.25, 0.2848], ["Bi", "2a", 0.75, 0.25, 0], ["Bi", "2c", 0.25, 0.25, 0.6431]], "relaxed_in": "r²SCAN+rVV10", "before_relaxation": {"source": "a measured one from the Crystallography Open Database", "space_group": "P4/nmm", "origin_choice": 2, "cell": {"a": 4.445, "c": 8.908}, "sites": [["U", "2c", 0.25, 0.25, 0.28], ["Bi", "2a", 0.75, 0.25, 0], ["Bi", "2c", 0.25, 0.25, 0.643]]}}, "values": {"formation_energy_eV_per_atom": -0.271, "energy_above_hull_meV_per_atom": 0, "cohesive_energy_eV_per_atom": 3.97, "band_gap_eV": 0.0, "states_at_fermi_level_per_eV_per_atom": 0.63, "unenhanced_sommerfeld_coefficient_mJ_per_K2_per_mol_of_atoms": 1.47, "density_g_per_cm3": 11.96, "volume_Å3_per_atom": 30.35, "magnetic_order": "antiferromagnetic", "kind_of_order_is_decided_in_this_method": true, "net_moment_μB_per_formula_unit": 0.0, "formation_energy_with_spin_orbit_eV_per_atom": -0.276, "band_gap_with_spin_orbit_eV": 0.0, "states_at_fermi_level_with_spin_orbit_per_eV_per_atom": 0.73, "dimensions_of_bonding": 3, "is_polar": false, "nearest_neighbours_Å": {"Bi–Bi": 3.16, "U–Bi": 3.23}, "neighbours": {"U": "9 Bi (4 at 3.23, 1 at 3.26 and 4 at 3.42 Å)", "Bi1": "4 Bi at 3.16 Å and 4 U at 3.42 Å", "Bi2": "5 U (4 at 3.23 and 1 at 3.26 Å) [square pyramid]"}, "lowest_mixture_of_other_formulas": [{"formula": "U3Bi4", "space_group": "I-43d", "share_of_atoms": 0.778, "formation_energy_eV_per_atom": -0.304, "structure_is_from": "the Materials Project"}, {"formula": "Bi", "share_of_atoms": 0.222}], "energy_above_that_mixture_meV_per_atom": -34}, "measured": ["Measured at an unlisted temperature: a = 4.445 Å and c = 8.908 Å (Zeitschrift für Kristallographie 171, 23, 1985; COD 9008334). The relaxed volume is 3.5% larger. In the measured cell, the relaxed fractional coordinates put every atom within 0.05 Å of its measured place.", "The measured magnetic order is antiferromagnetic, with k = (0, 0, 0), by neutron diffraction, on a single crystal, at low temperature (Miao et al., arXiv:1906.09474, 2019).", "The measured ordered moment of its U atoms is 2.1 μB (quoted by Wysokiński, arXiv:1712.02534, 2017). In U the orbital moment opposes the spin and is often the larger, so the measured moment can't be compared with a calculated spin, and any nearness of the two is chance.", "The measured Néel temperature is 183 K (quoted by Brubaker et al., arXiv:2002.00028, 2020).", "The measured effective moment of the f ion is 3.4 μB (quoted by Aoki, thesis, 2000).", "The measured Sommerfeld coefficient is 20 mJ/K² per mole of formula units, at low temperatures, from the heat capacity, on a single crystal (Aoki, thesis, 2000).", "A real order can be non-collinear, or repeat over a longer distance than any of the few arrangements that are calculated.", "An ordered moment that is measured by neutrons includes the orbital part, and in an antiferromagnet is lowered by zero-point fluctuations of the spins, while a calculated one is the spin within a sphere.", "Measured: Sommerfeld coefficient 6.67 mJ/(K² mol of atoms) (at low temperatures, from the heat capacity, on a single crystal).", "Measured: density 12.38 g/cm³ (tetragonal).", "Measured: formation enthalpy -102 kJ/mol (298 K).", "Measured: volume 29.33 Å³/atom (diffraction)."], "notes_on_the_results": {"notes": ["The relaxed crystal is itself among the listed phases, and the Materials Project or the COD lists a sample in its space group.", "In its magnetic order, a distortion strains the crystal by up to 1.7% and shifts atoms by up to 0.02 Å, which is averaged out in the structure that is given."]}, "run_times": {"relaxation_and_ground_state": ["r²SCAN+rVV10 single point, 8 runs (6 atoms): from 22 s (294 k-points, light settings) to 98 s (486 k-points, spin-polarised) on 4 vCPUs (AMD EPYC), summing to 7.8 min.", "r²SCAN+rVV10 single point, 8 runs (12 atoms, spin-polarised): from 31 s (196 k-points, light settings) to 5.2 min (192 k-points, light settings) on 16 vCPUs (AMD EPYC), summing to 15 min.", "r²SCAN+rVV10 relaxation, 8 runs (spin-polarised): from 96 s (6 atoms, 486 k-points, 4 steps) to 14 min (12 atoms, 108 k-points, 8 steps) on 16 vCPUs (AMD EPYC), summing to 55 min.", "r²SCAN+rVV10 single point with band energies (12 atoms, 252 k-points, bands at 192 k-points, spin-polarised): 4.1 min on 16 vCPUs (AMD EPYC).", "r²SCAN+rVV10 single point with density of states (12 atoms, 72 k-points, 576-point k-mesh for the density of states, spin-polarised): 1.7 min on 16 vCPUs (AMD EPYC).", "r²SCAN+rVV10+SOC single point with density of states (12 atoms, 72 k-points, 576-point k-mesh for the density of states): 17 min on 16 vCPUs (AMD EPYC).", "Together these used 25 vCPU-hours."]}}